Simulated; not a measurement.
{"formula": "Sn2S3", "space_group": "Pnma", "property": "Bader charges", "method": {"name": "r²SCAN+rVV10, with Bader's analysis of the density", "program": "our DFT code", "known_error": "In our tests on over 100 crystals, our DFT code's and VASP's mean charges of an element differed by 0.01 e in the median, and by about 0.3 e at most, in perchlorates, where our DFT code's match a calculation with all the electrons."}, "notes": ["Sites are numbered by element in the order of the structure's list, and are given only where an element's atoms differ by 0.05 e or more.", "A Bader charge is not an oxidation state: in a salt it's usually smaller, and in an alloy it also counts how the atoms share the space.", "Our own script averages the atoms' charges, and gives any maximum of the density on a bond between two like atoms of a non-metal or metalloid to those atoms.", "The values leave out spin–orbit coupling."], "caution": "The crystal's structure or ground state is in some doubt; see the notes after the results.", "structure": {"cell": {"a": 8.974, "b": 3.758, "c": 14.083}, "sites": [["Sn", "4c", 0.0213, 0.25, 0.1683], ["Sn", "4c", 0.163, 0.25, 0.5517], ["S", "4c", 0.0199, 0.25, 0.3935], ["S", "4c", 0.1633, 0.25, 0.996], ["S", "4c", 0.2844, 0.25, 0.7122]], "relaxed_in": "r²SCAN+rVV10", "starting_structure": "a measured one from the Crystallography Open Database"}, "values": {"mean_charges_e": {"Sn": 1.38, "S": -0.92}, "charges_of_unlike_sites_e": {"Sn1": 1.07, "Sn2": 1.69}, "mean_basin_volumes_Å3": {"Sn": 19.5, "S": 26.6}}, "ground_state": {"method": "r²SCAN+rVV10", "program": "our DFT code", "energy_above_hull_meV_per_atom": 0, "magnetic_order": "none"}, "notes_on_the_results": {"notes": ["The remaining notes are on the crystal's structure and ground state.", "At its size, the gap in r²SCAN+rVV10 is typically 20 to 40% too narrow, by our tests, and can be under half the real one."]}, "run_times": {"this_property": ["Our DFT code, r²SCAN+rVV10 single point with Bader charges (20 atoms, 84 k-points): 21 s on 16 vCPUs (Intel Xeon)."]}}